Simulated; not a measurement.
{"formula": "RuIr2", "space_group": "Immm", "property": "plasma frequency and Fermi velocity", "method": {"name": "r²SCAN", "program": "The DFT code and BoltzTraP2 26.3.1", "known_error": "In our tests on 28 metals, its plasma frequencies missed the measured ones by 13% in the median and were mostly too high, most of all in the magnets Fe and FeSn, at 1.7 and 2.6 times the measured."}, "notes": ["BoltzTraP2 interpolated the bands from 5503 irreducible k-points. The sums over the Fermi surface are at 300 K, without spin–orbit coupling. The plasma frequency is Drude's, unscreened. All electrons are taken to have one mean free path λ, which isn't calculated. Correlations that make electrons heavier are left out."], "values": {"plasma_frequency_eV": 9.11, "rms_fermi_velocity_1e5_m_per_s": 7.23, "resistivity_times_mean_free_path_1e-16_ohm_m2": 4.58, "lowest_plasma_frequency_eV": 8.79, "highest_plasma_frequency_eV": 9.66, "resistivity_times_mean_free_path_along_best_axis_1e-16_ohm_m2": 4.16, "resistivity_times_mean_free_path_along_worst_axis_1e-16_ohm_m2": 4.83}, "structure": {"cell": {"a": 2.701, "b": 3.823, "c": 8.114}, "sites": [["Ru", "2a", 0, 0, 0], ["Ir", "4i", 0, 0, 0.3348]], "relaxed_in": "r²SCAN", "starting_structure": "a calculated one from the Alexandria database"}, "ground_state": {"method": "r²SCAN", "program": "dft", "energy_above_hull_meV_per_atom": 7, "magnetic_order": "none"}, "notes_on_the_results": {"notes": ["The plasma frequency is 9.66 eV along a, 8.86 along c and 8.79 along b, with a root mean square of 9.11. On their own k-mesh, these sums have 0.85 states per eV and atom at the Fermi level.", "The resistivity times λ is 4.16 × 10⁻¹⁶ Ω m² along a, 4.82 along b and 4.83 along c, with a harmonic mean of 4.58."]}, "run_times": {"this_property": ["r²SCAN single point with band energies, 5 runs (3 atoms, 1,080 k-points): from 12 s (bands at 290 k-points) to 15 s (bands at 320 k-points) on 4 vCPUs (Intel Xeon), summing to 69 s.", "r²SCAN single point with band energies, 4 runs (3 atoms, 1,080 k-points): from 5 s (bands at 1,835 k-points) to 13 s (bands at 2,002 k-points) on 16 vCPUs, summing to 30 s.", "BoltzTraP2, band interpolation and Boltzmann transport, 3 runs (3 atoms, 8 bands): from 15 s (711 irreducible k-points) to 31 s (2,002 irreducible k-points) on 4 vCPUs (Intel Xeon), summing to 62 s.", "BoltzTraP2, band interpolation and Boltzmann transport (3 atoms, 8 bands, 5,503 irreducible k-points): 1.7 min on 32 vCPUs (AMD EPYC).", "Together these used 71 vCPU-minutes."]}}